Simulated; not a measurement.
{"formula": "CaEr2S4", "space_group": "Pnma", "property": "relaxed structure and formation energy", "method": {"name": "r²SCAN", "program": "our DFT code", "known_error": "On compounds of trivalent lanthanides with 4f in the core in our tests, it missed measured volumes by 1.5% and five formation enthalpies by 0.1 eV per atom on average. Its competing phases and elements may have used any of our builds. Put on one zero, their energies agreed within 0.13 meV per atom in nine of ten, but about one magnetic run in fifty ended in another state."}, "notes": ["A learned potential took the relaxation's first steps, and DFT finished it. No distortion of lower symmetry was looked for, except any that an order of spins or orbitals brings, so the crystal may be unstable against one.", "The hull is built from a list of measured and predicted phases of these elements, in the same method. Most of those were relaxed by a learned potential and then loosely by DFT, which in a few left the potential's cell as it was.", "A label such as Er1 counts that element's sites, in the structure's order.", "Er is calculated as trivalent, with its 4f electrons held in the core, so their moment and levels are left out. Its PAW file is pslibrary's, regenerated with an added f projector that was set by agreement with VASP.", "Holding 4f in the core leaves false steps in formation energy from one lanthanide to the next. The energy above the hull mostly cancels these steps. A frozen 4f shell overstates the lanthanides' contraction. In our r²SCAN tests against measured cells, insulators' volumes were typically 2% too large with Pr or Nd and 1 to 2% too small with Dy to Tm, against 0.5% too large with Y, La or Lu.", "The gap in r²SCAN is typically 20 to 30% too narrow, by our tests."], "values": {"formation_energy_eV_per_atom": -2.431, "energy_above_hull_meV_per_atom": 0, "band_gap_eV": 1.91, "gap_is_direct": true, "least_direct_gap_eV": 1.91, "density_g_per_cm3": 5.16, "volume_Å3_per_atom": 23.13, "magnetic_order_without_4f_moments": "none", "dimensions_of_bonding": 3, "is_polar": false, "nearest_neighbours_Å": {"Er–S": 2.68, "Ca–S": 2.87}, "neighbours": {"Ca": "7 S at 2.87 to 3.01 Å", "Er1 and Er2": "6 S at 2.68 to 2.78 Å [ErS₆ octahedron, angles 84 to 102°]", "S1": "2 Er at 2.68 Å and 3 Ca (2 at 2.87 and 1 at 2.92 Å)", "S2 and S3": "3 Er at 2.70 to 2.73 Å and 2 Ca at 2.90 to 3.01 Å", "S4": "4 Er (2 at 2.69, 1 at 2.76 and 1 at 2.78 Å)"}, "shortest_distances_of_other_pairs_Å": {"Ca–Ca": 3.86, "Er–Er": 3.86, "Ca–Er": 3.9}, "lowest_mixture_of_other_formulas": [{"formula": "Er2S3", "space_group": "Ia-3", "share_of_atoms": 0.714, "formation_energy_eV_per_atom": -2.407, "structure_is_by_analogy": true}, {"formula": "CaS", "space_group": "Fm-3m", "share_of_atoms": 0.286, "formation_energy_eV_per_atom": -2.461, "structure_is_from": "the Materials Project"}], "energy_above_that_mixture_meV_per_atom": -9}, "measured": ["Measured: density 5.18 g/cm³ (orthorhombic)."], "structure": {"cell": {"a": 12.871, "b": 3.861, "c": 13.034}, "sites": [["Ca", "4c", 0.1307, 0.25, 0.0828], ["Er", "4c", 0.3533, 0.25, 0.2975], ["Er", "4c", 0.3927, 0.25, 0.9168], ["S", "4c", 0.0301, 0.25, 0.8818], ["S", "4c", 0.2426, 0.25, 0.4739], ["S", "4c", 0.2825, 0.25, 0.7379], ["S", "4c", 0.4663, 0.25, 0.1177]], "relaxed_in": "r²SCAN", "before_relaxation": {"source": "a calculated one from the Materials Project", "space_group": "Pnma", "cell": {"a": 12.866, "b": 3.861, "c": 13.04}, "sites": [["Ca", "4c", 0.1309, 0.25, 0.0823], ["Er", "4c", 0.3532, 0.25, 0.297], ["Er", "4c", 0.393, 0.25, 0.9164], ["S", "4c", 0.0304, 0.25, 0.8815], ["S", "4c", 0.2421, 0.25, 0.4731], ["S", "4c", 0.2827, 0.25, 0.7376], ["S", "4c", 0.466, 0.25, 0.1175]]}}, "notes_on_the_results": {"notes": ["Through its 7 S, Ca shares faces with 2 Ca, edges with 2 Ca and 5 Er, and corners with 8 Er. Through its 6 S, Er1 shares edges with 4 Ca and 4 Er, and corners with 4 Ca and 3 Er (Er–S–Er 120 to 128°). Through its 6 S, Er2 shares edges with 1 Ca and 6 Er, and corners with 4 Ca and 3 Er (Er–S–Er 120 to 128°).", "The formation energy is relative to fcc Ca, hcp Er (taken without spin, though weak 5d moments would lower that metal by about 20 meV per atom in r²SCAN with 4f frozen) and orthorhombic S₈.", "The Er₂S₃ in the mixture lies 11 meV per atom below a measured form, which is in space group P2_1/m (COD 1526828).", "Learned potentials relaxed some other structures of this formula and put them higher, and DFT didn't calculate them, so one may still be lower. The nearest are in space groups Cmc2_1 and Fd-3m, and are estimated to lie about 15 and 50 meV per atom higher.", "The relaxed crystal is itself among the listed phases, one from the Materials Project, and the Materials Project or the COD lists a sample in its space group.", "No moments survive from a start with parallel spins.", "The band gap is direct, at Γ."]}, "run_times": {"relaxation_and_ground_state": ["The learned potential PET-OMat, first guess at the structure, which DFT may not use (28 atoms): 8 s on 4 vCPUs (AMD EPYC).", "Our DFT code, r²SCAN single point (28 atoms, 20 k-points, spin-polarised): 42 s on 4 vCPUs (AMD EPYC).", "Our DFT code, r²SCAN single point (28 atoms, 56 k-points): 18 s on 16 vCPUs (AMD EPYC).", "Our DFT code, r²SCAN relaxation (28 atoms, 20 k-points, 5 steps): 19 s on 16 vCPUs (AMD EPYC).", "Our DFT code, r²SCAN single point with band energies (28 atoms, 20 k-points, bands at 42 k-points): 27 s on 16 vCPUs (AMD EPYC).", "Our DFT code, r²SCAN single point with band energies (28 atoms, 20 k-points, bands at 4 k-points): 23 s on 4 vCPUs (AMD EPYC).", "Together these used 22 vCPU-minutes."]}}